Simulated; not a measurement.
{"formula": "NaBr", "space_group": "Fm-3m", "property": "the gap in a hybrid whose share of exact exchange follows the crystal's screening", "method": {"name": "a dielectric-dependent hybrid, starting from the crystal as relaxed in r²SCAN+rVV10", "program": "dft", "run_in": "DD-r²SCANH with spin–orbit coupling", "in_general": "DD-r²SCANH is r²SCAN with a share 1/ε∞ of exact exchange at every range. Elements beyond Ni bring spin–orbit coupling, except beside some lanthanides. Zero-point motion, narrowing wide gaps by up to 1 eV, is omitted. Allowing for both, over 39 solids (Riemelmoser et al., 2026, Nat. Commun. 17, 8323) its mean error was 0.1 eV for gaps under 4.5 eV and 0.4 above. HSE06 rivals it only below 2 eV. The DFT code gives the permittivity and the levels, and our own scripts find the band edges among them.", "caveats": ["This hybrid has no fitted number, but its authors chose r²SCAN as its base by agreement with measured band gaps, and this crystal may have been among those compared."]}, "notes": ["That share is the inverse of the electronic permittivity, which by perturbation theory in r²SCAN is 2.75."], "values": {"band_gap_by_DD-r²SCANH_in_eV": 7.19, "excess_of_the_least_direct_gap_over_the_band_gap_by_DD-r²SCANH_in_eV": 0, "electronic_permittivity_by_r²SCAN": 2.75}, "structure": {"cell": {"a": 5.897}, "sites": [["Na", "4a", 0, 0, 0], ["Br", "4b", 0.5, 0.5, 0.5]], "relaxed_in": "r²SCAN+rVV10", "starting_structure": "a measured one from the Crystallography Open Database"}, "notes_on_the_results": {"notes": ["The DFT code calculated the crystal as relaxed in r²SCAN+rVV10, with no atom moved, in the dielectric-dependent hybrid DD-r²SCANH, which here is r²SCAN with 36.4% exact exchange at every range.", "Band gap in DD-r²SCANH, with spin–orbit coupling: 7.19 eV, direct, at Γ. Without the coupling the band gap is 7.38 eV."]}, "run_times": {"this_calculation": ["r²SCAN DFPT permittivity and Born charges with their ground state (2 atoms, 6×6×6 k-mesh, 6×6×6 k-mesh for the field's response in a reduced basis): 9 s on 4 vCPUs (Intel Xeon).", "r²SCAN-based global hybrid single point with band energies (2 atoms, 5×5×5 k-mesh, bands at 1 k-point): 5 s on 16 vCPUs (Intel Xeon).", "r²SCAN+SOC single point with band energies (2 atoms, 5×5×5 k-mesh, with a search for the band edges over many further k-points): 3 s on 4 vCPUs (Intel Xeon).", "r²SCAN-based global hybrid+SOC single point (2 atoms, 5×5×5 k-mesh): 5 s on 16 vCPUs (Intel Xeon).", "Together these used 3.5 vCPU-minutes."]}}